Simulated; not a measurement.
{"formula": "Sr3Cu8Zn3", "space_group": "Immm", "property": "relaxed structure and formation energy", "method": {"name": "r²SCAN", "program": "dft", "known_error": "On alloys and other crystals with few anions or none in our tests, it missed measured formation enthalpies by 0.05 eV per atom and volumes by 1.5% on average. Its competing phases and elements may have used any of our builds. Put on one zero, their energies agreed within 0.13 meV per atom in nine of ten, but about one magnetic run in fifty ended in another state."}, "notes": ["A learned potential took the relaxation's first steps, and DFT finished it. No distortion of lower symmetry was looked for, except any that an order of spins or orbitals brings, so the crystal may be unstable against one.", "The hull is built from a list of measured and predicted phases of these elements, in the same method. Most of those were relaxed by a learned potential and then loosely by DFT, which in a few left the potential's cell as it was.", "In our tests the cohesive energies of 22 transition metals missed by 0.4 eV per atom on average, and a compound carries its elements' errors in proportion.", "The states at the Fermi level are averaged over about 0.1 eV.", "A label such as Sr1 counts that element's sites, in the structure's order.", "The formation energy is relative to fcc Sr (ferromagnetic in r²SCAN, unlike the real metal; the moments lower that metal by about 8 meV per Sr atom), fcc Cu and hcp Zn.", "Our list of phases has no other structure of this formula, so none was compared."], "structure": {"cell": {"a": 4.179, "b": 10.07, "c": 12.447}, "sites": [["Sr", "2a", 0, 0, 0], ["Sr", "4i", 0, 0, 0.2964], ["Cu", "8l", 0, 0.2853, 0.1059], ["Cu", "8l", 0, 0.291, 0.3042], ["Zn", "2d", 0.5, 0, 0.5], ["Zn", "4h", 0, 0.2292, 0.5]], "relaxed_in": "r²SCAN", "before_relaxation": {"source": "a calculated one from the Alexandria database", "space_group": "Immm", "cell": {"a": 4.252, "b": 10.102, "c": 12.615}, "sites": [["Sr", "2a", 0, 0, 0], ["Sr", "4i", 0, 0, 0.2982], ["Cu", "8l", 0, 0.283, 0.1062], ["Cu", "8l", 0, 0.295, 0.3041], ["Zn", "2d", 0.5, 0, 0.5], ["Zn", "4h", 0, 0.2296, 0.5]]}}, "values": {"formation_energy_eV_per_atom": -0.088, "energy_above_hull_meV_per_atom": 52, "cohesive_energy_eV_per_atom": 3.01, "band_gap_eV": 0.0, "states_at_fermi_level_per_eV_per_atom": 0.39, "unenhanced_sommerfeld_coefficient_mJ_per_K2_per_mol_of_atoms": 0.92, "density_g_per_cm3": 6.13, "volume_Å3_per_atom": 18.71, "magnetic_order": "none", "dimensions_of_bonding": 3, "is_polar": false, "nearest_neighbours_Å": {"Cu–Cu": 2.47, "Cu–Zn": 2.47, "Sr–Cu": 2.93}, "neighbours": {"Sr1": "12 Cu (4 at 3.16 and 8 at 3.84 Å), 4 Zn at 3.44 Å and 2 Sr at 3.69 Å", "Sr2": "10 Cu (2 at 2.93, 4 at 3.22 and 4 at 3.24 Å), 4 Zn (2 at 3.28 and 2 at 3.43 Å) and 1 Sr at 3.69 Å", "Cu1": "4 Cu (1 at 2.47, 2 at 2.49 and 1 at 2.64 Å), 3 Zn (2 at 2.47 and 1 at 2.53 Å) and 3 Sr (1 at 3.16 and 2 at 3.24 Å)", "Cu2": "5 Cu (1 at 2.47, 2 at 2.49 and 2 at 2.62 Å), 1 Zn at 2.51 Å and 5 Sr (1 at 2.93, 2 at 3.22 and 2 at 3.84 Å)", "Zn1": "4 Cu at 2.53 Å, 4 Zn at 3.11 Å and 4 Sr at 3.28 Å", "Zn2": "6 Cu (4 at 2.47 and 2 at 2.51 Å), 2 Zn at 3.11 Å and 4 Sr (2 at 3.43 and 2 at 3.44 Å)"}, "lowest_mixture_of_other_formulas": [{"formula": "SrCu2Zn", "space_group": "R-3m", "share_of_atoms": 0.8, "formation_energy_eV_per_atom": -0.161, "structure_is_from": "OQMD"}, {"formula": "SrCu13", "space_group": "Fm-3c", "share_of_atoms": 0.15, "formation_energy_eV_per_atom": -0.031, "structure_is_by_analogy": true}, {"formula": "SrCu9Zn4", "space_group": "I4/mcm", "share_of_atoms": 0.05, "formation_energy_eV_per_atom": -0.118, "structure_is_from": "Alexandria"}], "energy_above_that_mixture_meV_per_atom": 52}, "notes_on_the_results": {"notes": ["No lower state came from starting with parallel spins."]}, "run_times": {"relaxation_and_ground_state": ["The learned potential PET-MAD, first guess at the structure, which DFT may not use (14 atoms): 20 s on 4 vCPUs (AMD EPYC).", "r²SCAN single point, 2 runs (14 atoms): 16 s (135 k-points, light settings) and 20 s (40 k-points, spin-polarised) on 4 vCPUs (Intel Xeon).", "r²SCAN single point, 3 runs (14 atoms): from 9 s (375 k-points) to 15 s (135 k-points, spin-polarised, light settings) on 16 vCPUs, summing to 35 s.", "r²SCAN relaxation, 2 runs (14 atoms, 5 steps): 10 s (135 k-points) and 18 s (375 k-points) on 16 vCPUs (AMD EPYC).", "r²SCAN single point with band energies (14 atoms, 160 k-points, bands at 135 k-points): 17 s on 16 vCPUs (Intel Xeon).", "Together these used 25 vCPU-minutes."]}}